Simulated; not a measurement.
{"property": "energy of a planar fault", "host": "SiC", "host_structure": "4H", "fault": "double Shockley stacking fault (6,2) on (0 0 0 1)", "condition": "10×10²⁰ free holes per cm³", "series": ["The double Shockley stacking fault (6,2) on (0 0 0 1) in 4H-SiC, by free carriers"], "definition": "The energy is the excess over the perfect crystal, for each unit of the fault's area. The fault's numbers are Zhdanov's, counted towards the Si face. The carriers have a uniform background of opposite charge in place of dopants, in the neutral crystal's lattice. The smearing weakens their binding, and a deep level can draw only on the carriers of this short cell.", "method": "r²SCAN, with plane waves and PAW, in a periodic cell of 40 atoms with no vacuum, and one fault in its 50 Å. The stacking defines the structure, so none was searched for. The atoms and the cell relaxed along the normal, keeping the threefold symmetry. The plane waves faded out smoothly about a cutoff of 390 eV, with Gaussian smearing of 0.1 eV, and energies are taken to zero width. It was relaxed on 17×17×1 (generalised) k-points, and its energy is on 33×33×3 (generalised). The DFT code's search for lower electronic states ran on each final structure, and included magnetic ones. HSE06, PBEsol and LDA repeated it as single points on r²SCAN's structures, at 390, 390 and 390 eV. The structures were scaled by 1.000 for PBEsol and 0.994 for LDA, which brings the pure host to that functional's own volume. HSE06 took the coarser mesh, and its energies add r²SCAN's change from that to the finer one. There is no spin–orbit coupling, and no vibration or temperature. Neighbours are listed out to 2.30 Å, or to 1.22 times the nearest one's distance if that is more.", "known_errors": "Against measured intrinsic, I2 and single Shockley faults in 20 semiconductors, the median error was 10% (6 mJ/m²) in r²SCAN, 11% in HSE06, 18% in PBEsol and 29% in LDA. r²SCAN missed by a factor of 1.7 to 4.6 in ZnO, where it was low, and in GaN, InN, BeO, ZnS and ZnSe, where it was high. Other stackings' energies weren't checked. Cells half as long again moved 14 faults' energies by 1.2 mJ/m² (0.5%) on average, and at most by 9 (2.5%). The effect of strain or of carriers hasn't been checked against measurements.", "fault_energy_mJ_per_m2": {"r2SCAN": 5.9, "HSE06": 16.8, "PBEsol": 25.4, "LDA": 24.2}, "agreement": "The methods agree on the sign. They span 19.5, or 108% of their mean size.", "at_the_fault_r2SCAN": {"energy_for_each_cell_of_the_plane_meV": 3.0, "area_of_that_cell_ang2": 8.2, "on_the_coarser_mesh_mJ_per_m2": 5.1, "expansion_along_the_normal_ang": -0.018, "layers_by_cubic_or_hexagonal_stacking": "chchchchccccchchchch", "nearest_inequivalent_atoms": [{"element": "C", "height_ang": -4.09, "stacking": "cubic", "neighbours_ang": "4 Si at 1.885", "bader_charge_e": -2.87}, {"element": "Si", "height_ang": -3.46, "stacking": "cubic", "neighbours_ang": "4 C at 1.885", "bader_charge_e": 2.89}, {"element": "C", "height_ang": -1.57, "stacking": "cubic", "neighbours_ang": "4 Si at 1.885", "bader_charge_e": -2.87}, {"element": "Si", "height_ang": -0.94, "stacking": "cubic", "neighbours_ang": "4 C at 1.885", "bader_charge_e": 2.89}, {"element": "C", "height_ang": 0.94, "stacking": "cubic", "neighbours_ang": "4 Si at 1.885", "bader_charge_e": -2.87}, {"element": "Si", "height_ang": 1.57, "stacking": "cubic", "neighbours_ang": "4 C at 1.885", "bader_charge_e": 2.89}, {"element": "C", "height_ang": 3.46, "stacking": "cubic", "neighbours_ang": "4 Si at 1.885", "bader_charge_e": -2.87}, {"element": "Si", "height_ang": 4.08, "stacking": "cubic", "neighbours_ang": "4 C at 1.885", "bader_charge_e": 2.89}]}, "perfect_crystal_r2SCAN": {"space_group": "P6_3mc (186)", "unstrained_cell_to_which_the_indices_refer": {"a_ang": 3.078, "b_ang": 3.078, "c_ang": 10.076, "alpha": 90.0, "beta": 90.0, "gamma": 120.0}, "bulk_modulus_at_fixed_shape_and_sites_GPa": 227, "unstrained_gap_eV": 2.61, "atoms": [{"element": "C", "neighbours_ang": "3 Si at 1.884, 1 Si at 1.893", "bader_charge_e": -2.87}, {"element": "Si", "neighbours_ang": "4 C at 1.885", "bader_charge_e": 2.9}, {"element": "Si", "neighbours_ang": "3 C at 1.886, 1 C at 1.893", "bader_charge_e": 2.89}]}, "structure_r2SCAN": {"space_group": "R3m (160)", "cell_ang": [[3.078, 0.0, 0.0], [1.539, 2.665, 0.0], [-1.539, 0.888, 50.365]], "atoms_ang": ["Si 0.000 0.000 0.008", "C 1.539 2.665 1.895", "Si 1.539 0.888 2.528", "C 1.539 0.888 4.421", "Si 1.539 2.665 5.046", "C 1.539 2.665 6.933", "Si 3.078 1.777 7.566", "C 3.078 1.777 9.459", "Si 1.539 2.665 10.084", "C 1.539 2.665 11.972", "Si 1.539 0.888 12.604", "C 1.539 0.888 14.497", "Si 1.539 2.665 15.122", "C 1.539 2.665 17.009", "Si 3.078 1.777 17.643", "C 3.078 1.777 19.535", "Si 1.539 2.665 20.162", "C 1.539 2.665 22.048", "Si 1.539 0.888 22.678", "C 1.539 0.888 24.564", "Si 0.000 1.777 25.193", "C 0.000 1.777 27.079", "Si 1.539 2.665 27.708", "C 1.539 2.665 29.595", "Si 1.539 0.888 30.222", "C 1.539 0.888 32.109", "Si 0.000 1.777 32.741", "C 0.000 1.777 34.633", "Si 1.539 0.888 35.258", "C 1.539 0.888 37.146", "Si 1.539 2.665 37.778", "C 1.539 2.665 39.671", "Si 1.539 0.888 40.296", "C 1.539 0.888 42.184", "Si 0.000 1.777 42.816", "C 0.000 1.777 44.709", "Si 1.539 0.888 45.334", "C 1.539 0.888 47.222", "Si 1.539 2.665 47.854", "C 1.539 2.665 49.747"]}, "run_times": ["r²SCAN relaxation of the perfect crystal, in the DFT code (8 atoms): 12 s on 8 vCPUs (AMD EPYC).", "r²SCAN relaxation of a fault, with single points of it and of the perfect crystal, in the DFT code (40 atoms): 206 s on 16 vCPUs (AMD EPYC).", "HSE06 single points on r²SCAN's structures, in the DFT code (40 atoms): 24 s on one H200.", "PBEsol search for the perfect crystal's volume, in the DFT code (8 atoms): 4 s on 8 vCPUs (AMD EPYC).", "PBEsol single points on r²SCAN's structures, in the DFT code (40 atoms): 134 s on 16 vCPUs (AMD EPYC).", "LDA search for the perfect crystal's volume, in the DFT code (8 atoms): 5 s on 8 vCPUs (AMD EPYC).", "LDA single points on r²SCAN's structures, in the DFT code (40 atoms): 112 s on 16 vCPUs (AMD EPYC)."]}